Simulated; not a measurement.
{"material": "HfO2 with La on 3.12% of the cation sites, Sc on 3.12% of the cation sites and compensating vacancies on 1.56% of the O sites, stress-free", "series": ["HfO2 with 1 La on cation sites, 1 X on cation sites and 1 anion vacancy, in a cell of 32 formula units, stress-free: the element X changes", "Fluorite oxides with 1 La on cation sites, 1 Sc on cation sites and 1 anion vacancy, in a cell of 32 formula units, stress-free: the host changes", "HfO2 with 1 X on cation sites, 1 Sc on cation sites and 1 anion vacancy, in a cell of 32 formula units, stress-free: the element X changes", "HfO2 with n La on cation sites, n Sc on cation sites and n anion vacancies, in a cell of 32 formula units, stress-free: the number n changes"], "method": "Plane-wave PAW DFT in our DFT code, with static nuclei, in a neutral periodic cell of 32 formula units, Hf30LaScO63. Structures were searched with the learned potential PET-MAD, which also proposed the steps, and relaxed on r²SCAN+rVV10's forces at the k-point (¼, ¼, ¼). Values in r²SCAN, PBEsol and LDA are each relaxed again in that functional, on its own lattice, and HSE06's are single points on the r²SCAN+rVV10 structures. Energies, gaps and charges are taken on four k-points that include Γ, after a search for lower electronic states, which also tries spin in the main method, and in the others if the gap is narrow. A gap is between the last filled and the first empty level there, a defect's included. The smooth cutoff is centred at 570 eV, or 510 eV in HSE06. The cell's edges are free and its angles held. The polar phase's long axis is a, its polar and spacer layers alternate along b, and its polar axis is c. Space groups are those of the pure oxides. The starting state was tested for a plateau by relaxing its atoms further, towards 0.001 eV/Å, and then its cell if they moved, and any fall of over 0.5 meV per formula unit was kept. The reversed states and any minimum on a route weren't tested so. The cations are in one fixed quasi-random arrangement. Coordinations are Hoppe's effective ones, with their weighted bond lengths. The dopants' and vacancies' sites aren't searched again in the reversed state, so it can differ in energy. Uniform reversal is a climbing elastic band on which the rows of anions along c are held in step, as is the ions' net shift along a and b. The atoms are otherwise free. A barrier is its top over the starting state. That top wasn't tested for a second unstable direction, so a lower way may lie beside it. The polarisation is half the charge that a reversal moves along c, by Berry phases. Those phases, and the images' and the reversed state's energies, are at (¼, ¼, ¼). The steepest slope is the field along c at which the band's own path would run downhill throughout. Nothing is relaxed in a field, so it only estimates the intrinsic coercive field. Real films switch by nuclei and moving walls, at lower fields. The free path holds no atoms, and its barrier depends on the cell's size. It was searched with PET-MAD, on which its way between the saddles rests. The other methods have only the saddle that is highest in the main one.", "known_errors": ["The checks against measurements give mean differences, for r²SCAN+rVV10 unless another method is named. Our marks were set beforehand. A value's is in brackets, and changes between compositions or stresses have to be within 50% of their size, with 80% going the right way.", "The polarisation by the tetragonal route, against spontaneous ones inferred from Y-doped HfO2 films: 12% off on 3 values (mark 20%). This met our marks.", "That polarisation, against √3 times the remanent one of (111) HfO2 films with Ce, Y or Zr: 2.1 times as large on 5 values (mark 20%); the changes are 46% off; 2 of 2 go the right way. This missed our marks. A remanent value counts only the part of a film that is polar and switches.", "The steepest slope of a uniform reversal's energy against its polarisation, on the route where it's least, against the coercive fields along c of (111) HfO2 films with Ce, Y or Zr: 7.7 times as large on 5 values (mark 50%). This missed our marks. Films switch by nuclei and moving walls.", "Barriers have no measured values. Other dopants weren't checked, nor the effects of vacancies or strain.", "VASP's r²SCAN+rVV10 differs by 4% on 22 barriers (of 74 meV per formula unit on average).", "In undoped crystals, on 24 barriers (of 106 meV per formula unit on average), the differences from the RPA are 5% for r²SCAN+rVV10, 7% for r²SCAN, 5% for PBEsol, 9% for LDA and 12% for HSE06.", "The free path is searched twice, the second time harder, and the lower sound one is kept. ", "Our DFT code warns that the Berry phases' mesh is coarse, but 2×2×4 k-points changed 15 polarisations by 0.3% at most.", "Another quasi-random arrangement of the dopants changed 48 uniform barriers by 11% on average, and 37 meV per formula unit at most."], "starting_state": {"r²SCAN+rVV10": {"a_b_c_A": [5.241, 5.024, 5.067], "volume_per_cation_site_A3": 33.35, "by_element": {"La": {"coordination": 6.3, "bond_A": 2.394, "bader_charge_e": 2.12}, "Hf": {"coordination": 6.7, "bond_A": 2.128, "bader_charge_e": 2.73}, "Sc": {"coordination": 6.7, "bond_A": 2.166, "bader_charge_e": 2.14}, "O": {"coordination": 3.4, "bond_A": 2.131, "bader_charge_e": -1.37}}, "mean_anion_shifts_from_fluorite_A": {"tetragonal_along_a": 0.345, "polar_along_c": 0.281, "antipolar_along_c": 0.284}}, "gap_eV": {"r²SCAN+rVV10": 3.96, "HSE06": 5.03}}, "uniform_reversal": {"by the tetragonal structure": {"motion": "The threefold oxygens go back through their fluorite sites, and the same layers end polar.", "barrier_meV_per_formula_unit": {"r²SCAN+rVV10": 67.5, "r²SCAN": 63.8, "PBEsol": 61.5, "LDA": 63.4, "HSE06": 58.7}, "polarisation_uC_per_cm2": {"r²SCAN+rVV10": 49.4, "r²SCAN": 47.5, "PBEsol": 49.5, "LDA": 51.8}, "steepest_slope_as_a_field_there_and_back_MV_per_cm": {"r²SCAN+rVV10": [18.3, 13.8], "r²SCAN": [17.9, 13.7], "PBEsol": [17.6, 13.6], "LDA": [18.9, 14.0]}, "reversed_state's_energy_meV_per_formula_unit": {"r²SCAN+rVV10": 28.6, "r²SCAN": 26.1, "PBEsol": 24.0, "LDA": 26.3}, "r²SCAN+rVV10": {"tetragonal_minimum": "a distorted one, in which only 30% of the Hf and Zr that could have eight bonds keep them", "anions'_mean_travel_against_the_cations_A": 0.537, "effective_charge_of_an_anion_over_that_travel_e": -1.94, "images": {"charge_switched_uC_per_cm2": [0.0, 4.5, 10.7, 19.3, 30.3, 43.0, 54.9, 62.5, 70.7, 77.4, 85.2, 92.6, 98.7], "energy_meV_per_formula_unit": [0.0, 15.3, 34.5, 56.3, 65.1, 51.7, 34.6, 44.2, 60.4, 67.4, 57.6, 41.0, 28.6], "largest_force_left_eV_per_A": 0.05}}, "top": {"r²SCAN+rVV10": {"a_b_c_A": [5.208, 5.072, 5.086], "volume_per_cation_site_A3": 33.59, "by_element": {"La": {"coordination": 6.6, "bond_A": 2.405, "bader_charge_e": 2.15}, "Hf": {"coordination": 6.4, "bond_A": 2.121, "bader_charge_e": 2.73}, "Sc": {"coordination": 6.2, "bond_A": 2.142, "bader_charge_e": 2.13}, "O": {"coordination": 3.2, "bond_A": 2.126, "bader_charge_e": -1.37}}, "mean_anion_shifts_from_fluorite_A": {"tetragonal_along_a": 0.291, "polar_along_c": -0.133, "antipolar_along_c": -0.118}}, "gap_eV": {"r²SCAN+rVV10": 4.51, "HSE06": 5.65}}}, "with the layers changing roles": {"motion": "The spacer layers turn polar as the polar ones turn into spacers. Halfway is the Pbcn structure, or the tetragonal one where the antipolar shift vanishes.", "barrier_meV_per_formula_unit": {"r²SCAN+rVV10": 93.7, "r²SCAN": 66.4, "PBEsol": 89.8, "HSE06": 52.7}, "HSE06_along_the_band": {"about": "The r²SCAN+rVV10 top is image 8, where the start is 0. HSE06 was run on each inner image whose r²SCAN+rVV10 energy over the start is positive and exceeds 80% of HSE06's at that top, and its highest counts as its top. Its own path wasn't relaxed.", "energy_by_image_meV_per_formula_unit": {"2": 32.2, "3": 48.2, "4": 44.5, "5": 28.1, "6": 16.7, "7": 30.2, "8": 49.5, "9": 52.7, "10": 40.8}}, "another_way": "In r²SCAN+rVV10 this band keeps an antipolar shift halfway, as the Pbcn structure does. A second band to the same state, begun by the tetragonal structure, has a barrier of 73.7 meV per formula unit. So this route's other values aren't for the lowest way to that state.", "polarisation_uC_per_cm2": {"r²SCAN+rVV10": 48.9, "r²SCAN": 47.0, "PBEsol": 49.1, "LDA": 51.7}, "steepest_slope_as_a_field_there_and_back_MV_per_cm": {"r²SCAN+rVV10": [17.5, 15.4], "r²SCAN": [14.0, 12.3], "PBEsol": [16.5, 14.5]}, "reversed_state's_energy_meV_per_formula_unit": {"r²SCAN+rVV10": 18.2, "r²SCAN": 15.9, "PBEsol": 16.9, "LDA": 19.7}, "no_field": "In LDA the band takes another way, or is too irregular for one.", "antipolar_shift_near_halfway_A": {"r²SCAN+rVV10": 0.39, "r²SCAN": 0.4, "PBEsol": 0.39, "LDA": 0.02}, "r²SCAN+rVV10": {"anions'_mean_travel_against_the_cations_A": 0.533, "effective_charge_of_an_anion_over_that_travel_e": -1.94, "images": {"charge_switched_uC_per_cm2": [0.0, 9.8, 20.4, 30.2, 38.7, 45.8, 50.0, 54.1, 62.0, 69.3, 78.6, 88.6, 97.8], "energy_meV_per_formula_unit": [0.0, 15.4, 52.3, 80.8, 89.3, 84.3, 80.7, 86.2, 93.7, 87.2, 64.1, 32.7, 18.2], "largest_force_left_eV_per_A": 0.04}}, "top": {"r²SCAN+rVV10": {"a_b_c_A": [5.502, 5.012, 5.142], "volume_per_cation_site_A3": 35.45, "by_element": {"La": {"coordination": 5.9, "bond_A": 2.38, "bader_charge_e": 2.14}, "Hf": {"coordination": 5.7, "bond_A": 2.083, "bader_charge_e": 2.73}, "Sc": {"coordination": 5.8, "bond_A": 2.111, "bader_charge_e": 2.14}, "O": {"coordination": 2.9, "bond_A": 2.088, "bader_charge_e": -1.37}}, "mean_anion_shifts_from_fluorite_A": {"tetragonal_along_a": 0.474, "polar_along_c": -0.063, "antipolar_along_c": 0.317}}, "gap_eV": {"r²SCAN+rVV10": 4.07, "HSE06": 5.14}}}, "across the cation planes": {"motion": "The threefold oxygens go on through a plane of cations, by the Pbcm structure. That moves charge the opposite way to the other two routes.", "barrier_meV_per_formula_unit": {"r²SCAN+rVV10": 156.4, "r²SCAN": 167.6, "PBEsol": 157.6, "LDA": 155.0, "HSE06": 183.9}, "polarisation_uC_per_cm2": {"r²SCAN+rVV10": 66.3, "r²SCAN": 67.7, "PBEsol": 66.4, "LDA": 66.0}, "steepest_slope_as_a_field_there_and_back_MV_per_cm": {"r²SCAN+rVV10": [17.6, 17.7], "r²SCAN": [18.6, 18.3], "PBEsol": [17.9, 18.0], "LDA": [18.2, 18.5]}, "reversed_state's_energy_meV_per_formula_unit": {"r²SCAN+rVV10": -2.2, "r²SCAN": -2.4, "PBEsol": -2.2, "LDA": -2.0}, "r²SCAN+rVV10": {"anions'_mean_travel_against_the_cations_A": 0.685, "effective_charge_of_an_anion_over_that_travel_e": -2.05, "images": {"charge_switched_uC_per_cm2": [0.0, 7.5, 17.9, 31.5, 47.8, 65.5, 84.9, 101.9, 115.2, 125.1, 132.6], "energy_meV_per_formula_unit": [0.0, 9.5, 42.0, 90.8, 136.8, 156.1, 134.1, 87.5, 41.6, 7.7, -2.2], "largest_force_left_eV_per_A": 0.04}}, "top": {"r²SCAN+rVV10": {"a_b_c_A": [5.271, 4.982, 4.974], "volume_per_cation_site_A3": 32.66, "by_element": {"La": {"coordination": 6.3, "bond_A": 2.416, "bader_charge_e": 2.12}, "Hf": {"coordination": 6.1, "bond_A": 2.111, "bader_charge_e": 2.71}, "Sc": {"coordination": 5.6, "bond_A": 2.119, "bader_charge_e": 2.12}, "O": {"coordination": 3.1, "bond_A": 2.102, "bader_charge_e": -1.36}}, "mean_anion_shifts_from_fluorite_A": {"tetragonal_along_a": 0.35, "polar_along_c": 0.608, "antipolar_along_c": 0.608}}, "gap_eV": {"r²SCAN+rVV10": 3.91, "HSE06": 4.92}}}}, "easiest_uniform_route": {"r²SCAN+rVV10": "by the tetragonal structure", "r²SCAN": "by the tetragonal structure", "PBEsol": "by the tetragonal structure", "HSE06": "with the layers changing roles", "note": "r²SCAN+rVV10 counts the second band with the layers changing roles. The other methods have only the first bands."}, "lowest_free_path_found": {"search": "PET-MAD relaxed 14 paths, towards 3 reversed states. The one that was kept, by its r²SCAN+rVV10 top, began as the route across the cation planes, taken by single rows of oxygen. It has 7 high summits in PET-MAD, of which r²SCAN+rVV10 refined 2. No path began from the second, lower band with the layers changing roles, which might have led to a lower one.", "barrier_meV_per_formula_unit": {"r²SCAN+rVV10": 49.8, "r²SCAN": 54.5, "PBEsol": 49.1, "LDA": 47.7}, "PET-MAD": {"deepest_well_on_the_way_under_both_polar_states_meV_per_formula_unit": 9}, "r²SCAN+rVV10": {"barrier_eV_per_cell": 1.59, "barrier_over_the_lowest_uniform_one": 0.74, "rows_of_oxygen_at_the_top": {"under a fifth of the way": 0, "on their way": 2, "over four fifths of the way": 6}}, "top": {"r²SCAN+rVV10": {"a_b_c_A": [5.233, 4.997, 5.06], "volume_per_cation_site_A3": 33.07, "by_element": {"La": {"coordination": 6.1, "bond_A": 2.397, "bader_charge_e": 2.12}, "Hf": {"coordination": 6.6, "bond_A": 2.128, "bader_charge_e": 2.72}, "Sc": {"coordination": 5.7, "bond_A": 2.131, "bader_charge_e": 2.12}, "O": {"coordination": 3.3, "bond_A": 2.127, "bader_charge_e": -1.36}}, "mean_anion_shifts_from_fluorite_A": {"tetragonal_along_a": 0.321, "polar_along_c": 0.838, "antipolar_along_c": 0.833}}, "gap_eV": {"r²SCAN+rVV10": 3.99, "HSE06": 5.05}}}, "changes": {"from": "HfO2, stress-free", "the barrier to uniform reversal by the tetragonal structure, in meV per formula unit": {"r²SCAN+rVV10": -18.1, "r²SCAN": -20.8, "PBEsol": -18.3, "LDA": -15.5, "HSE06": -21.5, "methods_agree_on_the_sign": "yes"}, "the barrier to uniform reversal with the layers changing roles, in meV per formula unit": {"r²SCAN+rVV10": 0.9, "r²SCAN": 0.9, "PBEsol": -0.5, "HSE06": 0.7, "methods_agree_on_the_sign": "too close to tell among these, but there is no value in LDA"}, "the barrier to uniform reversal across the cation planes, in meV per formula unit": {"r²SCAN+rVV10": -11.3, "r²SCAN": -14.4, "PBEsol": -12.9, "LDA": -11.2, "HSE06": -16.2, "methods_agree_on_the_sign": "yes"}, "the barrier on the lowest free path found, in meV per formula unit": {"r²SCAN+rVV10": -11.1, "r²SCAN": -10.9, "PBEsol": -10.9, "LDA": -12.0, "methods_agree_on_the_sign": "yes"}, "the polarisation that reverses by the tetragonal structure, in μC/cm²": {"r²SCAN+rVV10": -4.5, "r²SCAN": -4.7, "PBEsol": -4.9, "LDA": -5.1, "methods_agree_on_the_sign": "yes"}, "the polarisation that reverses across the cation planes, in μC/cm²": {"r²SCAN+rVV10": -1.9, "r²SCAN": -1.6, "PBEsol": -1.3, "LDA": -1.4, "methods_agree_on_the_sign": "yes"}}, "r²SCAN+rVV10_structure_at_the_top_by_the_tetragonal_structure": {"cell_A": [[10.416, 0.0, 0.0], [0.0, 10.144, 0.0], [0.0, 0.0, 10.172]], "fractional_positions": {"La": "0.9894 0.9944 0.0140", "Hf": "0.0039 0.0057 0.5335; 0.0124 0.2431 0.2676; 0.0031 0.2659 0.7774; 0.9839 0.5149 0.0343; 0.9832 0.5011 0.5262; 0.0077 0.7437 0.2857; 0.0262 0.7269 0.7730; 0.2546 0.0009 0.2702; 0.2637 0.0116 0.7747; 0.2386 0.2542 0.0234; 0.2425 0.2554 0.5167; 0.2721 0.5102 0.7868; 0.2365 0.7382 0.0374; 0.2380 0.7400 0.5289; 0.4879 0.0085 0.0293; 0.4841 0.0034 0.5238; 0.5039 0.2403 0.2852; 0.5069 0.2540 0.7796; 0.4911 0.5090 0.0339; 0.4872 0.5088 0.5240; 0.5099 0.7416 0.2804; 0.5124 0.7516 0.7702; 0.7540 0.0026 0.2811; 0.7469 0.0272 0.7653; 0.7323 0.2449 0.0361; 0.7540 0.2438 0.5148; 0.7526 0.5019 0.2803; 0.7379 0.4980 0.7599; 0.7395 0.7488 0.0372; 0.7634 0.7658 0.5375", "Sc": "0.2609 0.5064 0.2784", "O": "0.1446 0.1199 0.1419; 0.1019 0.1038 0.3830; 0.1604 0.1008 0.6249; 0.1107 0.1215 0.8711; 0.0696 0.3481 0.1002; 0.1644 0.3500 0.3568; 0.0763 0.3424 0.6046; 0.1704 0.3559 0.8567; 0.1326 0.6071 0.1568; 0.1020 0.6148 0.4110; 0.1418 0.6031 0.6566; 0.1269 0.6065 0.9069; 0.0978 0.8494 0.1448; 0.1708 0.8540 0.3794; 0.0923 0.8477 0.6250; 0.1584 0.8588 0.8757; 0.3894 0.1419 0.1521; 0.3543 0.1291 0.4021; 0.4000 0.1352 0.6534; 0.3564 0.1425 0.9011; 0.3291 0.4049 0.1143; 0.4090 0.3826 0.3858; 0.3334 0.3939 0.6269; 0.4196 0.4029 0.8770; 0.3875 0.6436 0.1518; 0.3603 0.6383 0.4047; 0.3942 0.6369 0.6550; 0.3710 0.6500 0.9031; 0.3289 0.9046 0.1023; 0.4197 0.8998 0.3583; 0.3444 0.8867 0.6175; 0.4329 0.9086 0.8582; 0.6347 0.1058 0.1517; 0.6088 0.1090 0.4011; 0.6438 0.1479 0.6480; 0.6024 0.1251 0.8993; 0.5773 0.3553 0.1364; 0.6598 0.3520 0.3832; 0.5891 0.3955 0.6542; 0.6640 0.3680 0.8901; 0.6374 0.6094 0.1448; 0.6002 0.5976 0.3853; 0.6427 0.6393 0.6376; 0.6223 0.6306 0.8919; 0.5795 0.8535 0.1233; 0.6641 0.8497 0.3837; 0.6076 0.8906 0.6427; 0.7106 0.8885 0.8990; 0.8742 0.1418 0.1593; 0.8599 0.1181 0.4073; 0.9004 0.1343 0.6512; 0.8512 0.1556 0.8915; 0.8255 0.4016 0.1132; 0.9087 0.3823 0.3712; 0.8338 0.3877 0.6221; 0.9166 0.4312 0.8582; 0.8850 0.6292 0.1695; 0.8469 0.6219 0.4166; 0.8910 0.6285 0.6618; 0.8992 0.7011 0.9264; 0.8381 0.8768 0.1536; 0.9108 0.8720 0.4068; 0.8588 0.8898 0.6648"}}, "notes_on_the_results": {"doubts": ["In LDA the band with the layers changing roles settled on another way than in r²SCAN+rVV10, so its top (66.9 meV per formula unit) isn't counted as this route's barrier."]}, "run_times": ["tighter r²SCAN+rVV10 relaxations of the phases in our DFT code, 15 runs (95 atoms): 67 to 242 s each on 8 vCPUs (AMD EPYC, AMD EPYC 9755, Intel Xeon).", "one route's r²SCAN+rVV10 relaxations and elastic bands in our DFT code, with starts and steps from PET-MAD, 5 runs (95 atoms): 527 to 1,540 s each on 8 vCPUs (AMD EPYC, Intel Xeon).", "a search for paths with PET-MAD, and its r²SCAN+rVV10 saddles in our DFT code, 2 runs (95 atoms): 1,252 to 1,663 s each on 16 vCPUs (Intel Xeon).", "r²SCAN+rVV10 single points in our DFT code, with a search for lower electronic states and Bader charges (95 atoms): 2,988 s on 8 vCPUs (Intel Xeon).", "the phases, bands and saddle relaxed again in r²SCAN, in our DFT code, with steps from PET-MAD (95 atoms): 2,456 s on 8 vCPUs (Intel Xeon).", "tighter r²SCAN relaxations of the phases in our DFT code (95 atoms): 920 s on 8 vCPUs (Intel Xeon).", "r²SCAN single points in our DFT code, with a search for lower electronic states (95 atoms): 686 s on 8 vCPUs (AMD EPYC).", "the phases, bands and saddle relaxed again in PBEsol, in our DFT code, with steps from PET-MAD (95 atoms): 1,392 s on 8 vCPUs (AMD EPYC).", "tighter PBEsol relaxations of the phases in our DFT code (95 atoms): 281 s on 8 vCPUs (Intel Xeon).", "PBEsol single points in our DFT code, with a search for lower electronic states (95 atoms): 235 s on 8 vCPUs (AMD EPYC).", "the phases, bands and saddle relaxed again in LDA, in our DFT code, with steps from PET-MAD (95 atoms): 4,421 s on 8 vCPUs (Intel Xeon).", "tighter LDA relaxations of the phases in our DFT code (95 atoms): 137 s on 8 vCPUs (AMD EPYC).", "LDA single points in our DFT code, with a search for lower electronic states (95 atoms): 135 s on 8 vCPUs (AMD EPYC).", "HSE06 single points in our DFT code, with a search for lower electronic states (95 atoms): 3,193 s on 16 vCPUs (Intel Xeon).", "r²SCAN+rVV10 single points in our DFT code, with a search for lower electronic states and Berry phases (95 atoms): 2,344 s on 8 vCPUs (AMD EPYC).", "r²SCAN single points in our DFT code, with a search for lower electronic states and Berry phases (95 atoms): 2,847 s on 8 vCPUs (Intel Xeon).", "PBEsol single points in our DFT code, with a search for lower electronic states and Berry phases (95 atoms): 650 s on 8 vCPUs (AMD EPYC).", "LDA single points in our DFT code, with a search for lower electronic states and Berry phases (95 atoms): 1,466 s on 8 vCPUs (Intel Xeon).", "r²SCAN+rVV10 single points in our DFT code, with a search for lower electronic states, 3 runs (95 atoms): 287 to 792 s each on 8 vCPUs (AMD EPYC, Intel Xeon).", "HSE06 single points in our DFT code, with a search for lower electronic states (95 atoms): 112 s on one H100."]}